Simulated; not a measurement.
{"series": "Au adatoms on faces of Al", "what_changes": "the face", "about": "These values are gathered from the members' own records, and the series may have further members that aren't given here. A pair of members is compared in the methods that have both. The methods disagree on it if two put it in opposite orders, each by more than any stated margin, and it's otherwise too close to tell if one is within that margin. Signs are counted likewise. A percentage is null where the mean size is within the margin. Agreement between methods doesn't show that they're right.", "quantities": [{"quantity": "barrier for exchange with a surface atom, in eV", "methods_and_checks": ["Plane-wave PAW in the DFT code. Sites and paths were searched on a learned potential that was corrected to each member's first method, and were converged in every semilocal one, while any hybrid's values are single points. In an exchange the adatom takes a surface atom's place, and that atom becomes the adatom. On flat faces, mostly of metals, r²SCAN+rVV10's barriers have a median error of 26% against 87 measurements, which misses our mark of 20%."], "members": [{"member": "Al(100)", "r²SCAN+rVV10": 0.376, "PBEsol": 0.376, "RPBE": 0.42}, {"member": "Al(110)", "r²SCAN+rVV10": 0.466, "PBEsol": 0.46, "RPBE": 0.464}, {"member": "Al(111)", "r²SCAN+rVV10": 0.622, "PBEsol": 0.549, "RPBE": 0.552}], "agreement": {"margin": 0.02, "all methods": {"on_each_member's_sign": {"agree": 3, "disagree": 0}, "on_each_pair's_order": {"agree": 3, "disagree": 0}}, "PBEsol against r²SCAN+rVV10": {"on_each_member's_sign": {"agree": 3, "disagree": 0}, "on_each_pair's_order": {"agree": 3, "disagree": 0}, "mean_difference": -0.0263, "mean_absolute_difference_as_percent_of_the_mean_size": 5.4, "mean_absolute_difference_in_changes_between_members_as_percent_of_their_mean_size": 29.7}, "RPBE against r²SCAN+rVV10": {"on_each_member's_sign": {"agree": 3, "disagree": 0}, "on_each_pair's_order": {"agree": 3, "disagree": 0}, "mean_difference": -0.00933, "mean_absolute_difference_as_percent_of_the_mean_size": 7.9, "mean_absolute_difference_in_changes_between_members_as_percent_of_their_mean_size": 46.3}}}, {"quantity": "adsorption energy, in eV", "methods_and_checks": ["Plane-wave PAW in the DFT code. Sites and paths were searched on a learned potential that was corrected to each member's first method, and were converged in every semilocal one, while any hybrid's values are single points. An adsorption energy is from the clean slab and the free atom, and is negative where the atom binds. Against 26 measured adsorption energies of metal atoms, nearly all on metals, r²SCAN+rVV10's median error is 26% (0.53 eV; always guessing the measured median gives 15%), and it binds too strongly in 21. That misses our mark of 10%."], "members": [{"member": "Al(100)", "r²SCAN+rVV10": -4.311, "PBEsol": -4.491, "RPBE": -3.371}, {"member": "Al(110)", "r²SCAN+rVV10": -4.521, "PBEsol": -4.622, "RPBE": -3.493}, {"member": "Al(111)", "r²SCAN+rVV10": -3.699, "PBEsol": -3.773, "RPBE": -2.879}], "agreement": {"margin": 0.02, "all methods": {"on_each_member's_sign": {"agree": 3, "disagree": 0}, "on_each_pair's_order": {"agree": 3, "disagree": 0}}, "PBEsol against r²SCAN+rVV10": {"on_each_member's_sign": {"agree": 3, "disagree": 0}, "on_each_pair's_order": {"agree": 3, "disagree": 0}, "mean_difference": -0.118, "mean_absolute_difference_as_percent_of_the_mean_size": 2.8, "mean_absolute_difference_in_changes_between_members_as_percent_of_their_mean_size": 12.9}, "RPBE against r²SCAN+rVV10": {"on_each_member's_sign": {"agree": 3, "disagree": 0}, "on_each_pair's_order": {"agree": 3, "disagree": 0}, "mean_difference": 0.929, "mean_absolute_difference_as_percent_of_the_mean_size": 22.2, "mean_absolute_difference_in_changes_between_members_as_percent_of_their_mean_size": 25.3}}}, {"quantity": "barrier for hopping, in the easiest direction, in eV", "methods_and_checks": ["Plane-wave PAW in the DFT code. Sites and paths were searched on a learned potential that was corrected to each member's first method, and were converged in every semilocal one, while any hybrid's values are single points. A barrier for hopping is the highest saddle on the lowest route that was found from the adatom's lowest site to a copy of it, less that site's energy. On flat faces, mostly of metals, r²SCAN+rVV10's barriers have a median error of 26% against 87 measurements, which misses our mark of 20%."], "members": [{"member": "Al(110)", "r²SCAN+rVV10": 0.687, "PBEsol": 0.623, "RPBE": 0.559}, {"member": "Al(111)", "r²SCAN+rVV10": 0.134, "PBEsol": 0.101, "RPBE": 0.127}], "agreement": {"margin": 0.02, "all methods": {"on_each_member's_sign": {"agree": 2, "disagree": 0}, "on_each_pair's_order": {"agree": 1, "disagree": 0}}, "PBEsol against r²SCAN+rVV10": {"on_each_member's_sign": {"agree": 2, "disagree": 0}, "on_each_pair's_order": {"agree": 1, "disagree": 0}, "mean_difference": -0.0485, "mean_absolute_difference_as_percent_of_the_mean_size": 11.8, "mean_absolute_difference_in_changes_between_members_as_percent_of_their_mean_size": 5.6}, "RPBE against r²SCAN+rVV10": {"on_each_member's_sign": {"agree": 2, "disagree": 0}, "on_each_pair's_order": {"agree": 1, "disagree": 0}, "mean_difference": -0.0675, "mean_absolute_difference_as_percent_of_the_mean_size": 16.4, "mean_absolute_difference_in_changes_between_members_as_percent_of_their_mean_size": 21.9}}}]}